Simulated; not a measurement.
{"formula": "C10H16N2S4", "space_group": "P-1", "property": "refractive index and optical absorption", "method": {"name": "r²SCAN+rVV10 by independent particles, moved to HSE06's gap, without excitons, local fields, phonons or spin–orbit coupling", "program": "dft", "known_error": "In our tests on three crystals of molecules or rare-gas atoms the refractive index was 6 to 9% too high, partly because their relaxed cells are denser than the measured ones."}, "notes": ["Local fields, which are strong in a molecule or a molecular ion, would lower the index most along its bonds, and can halve the birefringence.", "The onsets rest on HSE06's gap, which is too narrow in such crystals, and leave out excitons, which lower a real edge and so take back much of that error, or reverse it. In our two tests, that gap lay 0.3 and 0.4 eV above the measured edge of absorption.", "Coordinates of k are in the reciprocal axes of the conventional cell.", "The remaining notes are on the crystal's structure and ground state.", "In a crystal of molecules, the gap in r²SCAN+rVV10 was typically 35 to 45% narrower than by G₀W₀ in our tests."], "structure": {"cell": {"a": 8.007, "b": 9.266, "c": 10.286, "alpha": 113.63, "beta": 97.18, "gamma": 107.27}, "sites": [["C", "2i", 0.007, 0.3271, 0.2531], ["C", "2i", 0.0293, 0.0527, 0.2009], ["C", "2i", 0.1551, 0.6196, 0.7351], ["C", "2i", 0.1933, 0.7658, 0.31], ["C", "2i", 0.2733, 0.9228, 0.8341], ["C", "2i", 0.315, 0.7799, 0.8505], ["C", "2i", 0.3867, 0.6366, 0.167], ["C", "2i", 0.4108, 0.3421, 0.6283], ["C", "2i", 0.4494, 0.7278, 0.4313], ["C", "2i", 0.5045, 0.4569, 0.7935], ["H", "2i", 0.0685, 0.3468, 0.1692], ["H", "2i", 0.1149, 0.3896, 0.3564], ["H", "2i", 0.1365, 0.5084, 0.7531], ["H", "2i", 0.1732, 0.5876, 0.6246], ["H", "2i", 0.268, 0.5517, 0.0712], ["H", "2i", 0.3208, 0.9431, 0.745], ["H", "2i", 0.3277, 0.0425, 0.9366], ["H", "2i", 0.3148, 0.7946, 0.9614], ["H", "2i", 0.2869, 0.2375, 0.6098], ["H", "2i", 0.3733, 0.4107, 0.5724], ["H", "2i", 0.3657, 0.6542, 0.477], ["H", "2i", 0.4466, 0.7805, 0.8336], ["H", "2i", 0.4086, 0.4754, 0.8592], ["H", "2i", 0.4026, 0.4181, 0.1865], ["H", "2i", 0.471, 0.738, 0.1463], ["H", "2i", 0.4895, 0.1394, 0.4836], ["N", "2i", 0.0727, 0.8566, 0.7933], ["N", "2i", 0.3306, 0.713, 0.3012], ["S", "2i", 0.1058, 0.163, 0.8363], ["S", "2i", 0.0695, 0.7206, 0.1271], ["S", "2i", 0.1327, 0.8546, 0.4605], ["S", "2i", 0.2527, 0.1241, 0.2299]], "relaxed_in": "r²SCAN+rVV10", "starting_structure": "a measured one from the Crystallography Open Database"}, "values": {"refractive_index_at_long_wavelengths": 1.85, "electronic_permittivity": 3.42, "refractive_index_at_589_nm": 1.9, "refractive_index_at_589_nm_by_polarisation": {"at 33° from b": 1.82, "at 43° from c": 1.84, "at 17° from a": 2.04}, "birefringence_at_long_wavelengths": 0.189, "birefringence_at_589_nm": 0.219, "abbe_number": 23, "onset_of_direct_absorption_at_1_per_μm_eV": 4.08, "onset_above_band_gap_eV": 0.06, "onset_of_direct_absorption_at_10_per_μm_eV": 4.52, "direct_absorption_at_589_nm_per_μm": 0, "efficiency_of_an_ideal_solar_cell_0.5_μm_thick_by_direct_absorption_percent": 0.0}, "ground_state": {"method": "r²SCAN+rVV10", "program": "dft", "energy_above_hull_meV_per_atom": 144, "magnetic_order": "none"}, "notes_on_the_results": {"notes": ["Every transition is moved up by 0.86 eV, which makes the least direct gap 4.04 eV, as in HSE06. The band gap in HSE06 is 4.02 eV, and without phonons nothing is absorbed between the two.", "The transition across r²SCAN+rVV10's least direct gap, at the zone-boundary point k = (0.5, 0, 0), is forbidden or nearly so: its Kane energy 2|p|²/m is under 0.01 eV. The first transition at that point whose mean Kane energy is 1 eV or more lies 0.92 eV higher.", "Some polarisation reaches 1 per μm at 4.06 eV, and at 4.36 eV all of them do, a spread of 0.30 eV. The first polarisation lies at 45° from c and the last at 25° from c, 70° apart.", "Up to 11 eV, the mean ε₂, smoothed by 0.1 eV, has peaks of 3.8 at 4.9 eV, 3.8 at 5.6 eV, 2.7 at 8.1 eV and 2.9 at 9.6 eV.", "The remaining notes are on the crystal's structure and ground state.", "Its volume ends 8% smaller than in the measured structure from which it began. The calculation leaves out thermal and zero-point expansion."]}, "run_times": {"this_property": ["HSE06 single point with band energies (64 atoms, 12 k-points, bands at 6 k-points): 47 s on 32 vCPUs (Intel Xeon).", "r²SCAN+rVV10 single point with independent-particle optics (64 atoms, 36 k-points, 245 bands, k·p interpolation between the k-points): 71 s on 16 vCPUs (Intel Xeon).", "r²SCAN+rVV10 single point with independent-particle optics (64 atoms, 36 k-points, 1 k-point for the optics, 90 empty bands): 39 s on 16 vCPUs (Intel Xeon).", "Together these used 54 vCPU-minutes."]}}